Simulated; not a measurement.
{"material": "amorphous Ni₇₂Pt₂₈", "nominal_atomic_percent": {"Ni": 72.0, "Pt": 28.0}, "how_its_cells_were_made": "The learned potential PET-MAD-S 1.6 cooled 6 melts of about 100 atoms (starting temperature 1500 to 1600 K) at 12 to 36 K/ps, with its pressure corrected to DFT's, to 45% of their starting temperature, and then to 300 K in a few ps. VASP, in r²SCAN at one k-point, with collinear spin from a ferromagnetic start, then relaxed each glass's atoms and volume at 0 K. So fast a quench leaves more disorder than a real glass has, and the composition may really crystallise or unmix.", "cell": "Number 2 of 3. One cell's values scatter about the glass's.", "atoms_in_the_cell": {"Ni": 72, "Pt": 28}, "structure": {"method": "A learned potential's quench, relaxed in r²SCAN by VASP.", "cubic_cell_side_angstrom": 10.718, "positions_angstrom": {"Ni": [[8.77, 0.67, 4.32], [2.54, 6.73, 2.18], [2.39, 10.29, 4.08], [1.33, 4.95, 8.08], [4.92, 9.68, 3.5], [5.11, 7.37, 2.44], [10.43, 7.81, 1.22], [8.39, 6.62, 1.61], [0.06, 3.25, 3.31], [9.48, 7.07, 3.59], [3.48, 7.97, 4.35], [8.67, 4.82, 3.12], [7.7, 5.58, 9.32], [6.28, 8.8, 9.63], [1.07, 1.15, 0.24], [0.15, 1.84, 5.52], [6.57, 6.83, 0.33], [4.16, 7.55, 6.66], [1.69, 5.63, 10.68], [7.07, 1.18, 8.26], [7.19, 0.16, 2.4], [9.62, 0.46, 1.22], [9.14, 2.0, 7.18], [10.57, 7.37, 5.76], [9.87, 3.84, 8.98], [1.91, 3.34, 1.65], [4.36, 3.25, 5.57], [6.38, 2.01, 3.67], [8.03, 4.43, 0.75], [3.17, 10.21, 0.18], [1.87, 3.76, 5.88], [10.0, 8.71, 7.62], [7.03, 6.44, 3.83], [4.78, 1.09, 7.32], [1.62, 3.3, 9.87], [7.53, 0.75, 0.03], [0.45, 7.27, 9.31], [9.51, 9.44, 3.0], [5.83, 8.09, 5.06], [8.57, 5.85, 5.52], [0.05, 5.25, 4.64], [2.18, 4.67, 3.65], [6.51, 4.17, 4.54], [10.34, 4.05, 6.57], [0.19, 0.17, 7.57], [1.67, 9.3, 8.72], [1.84, 8.14, 0.21], [0.78, 2.44, 7.84], [8.27, 9.91, 8.92], [6.23, 4.97, 2.19], [7.59, 3.05, 9.6], [4.83, 0.75, 1.92], [2.16, 2.23, 4.11], [5.38, 6.47, 8.74], [3.77, 5.13, 7.06], [2.58, 1.01, 2.06], [8.59, 10.56, 6.67], [3.06, 3.01, 7.78], [6.32, 9.8, 7.36], [8.84, 7.6, 9.8], [4.32, 1.08, 4.53], [6.62, 2.17, 6.09], [5.84, 4.64, 10.35], [3.61, 4.65, 9.44], [5.59, 9.41, 1.14], [9.92, 5.65, 10.57], [1.05, 9.85, 1.62], [10.55, 9.99, 5.24], [4.21, 9.84, 5.93], [3.66, 2.46, 0.17], [3.22, 9.0, 2.14], [7.15, 8.6, 3.03]], "Pt": [[6.16, 2.63, 1.02], [8.47, 2.38, 2.34], [4.2, 3.05, 2.95], [2.77, 6.95, 8.62], [2.41, 0.98, 6.29], [6.55, 10.62, 5.05], [10.47, 9.61, 10.14], [5.22, 0.66, 9.96], [4.21, 7.58, 0.08], [6.03, 5.89, 6.31], [8.08, 9.11, 0.82], [8.35, 8.51, 5.26], [10.34, 3.25, 0.68], [5.46, 3.43, 8.1], [3.91, 4.99, 1.17], [8.73, 3.12, 4.91], [2.56, 0.94, 8.99], [4.13, 9.38, 8.48], [9.62, 1.39, 9.52], [1.85, 8.91, 6.3], [7.48, 7.65, 7.69], [0.31, 0.8, 3.24], [9.71, 6.1, 7.81], [0.28, 5.53, 2.12], [4.47, 5.59, 4.09], [7.87, 4.12, 7.27], [2.08, 6.28, 5.66], [1.04, 8.15, 3.58]]}}, "density": {"method": "The volume that VASP's r²SCAN gave after the learned potential's quench.", "known_error": "Against 31 measured amorphous metals it was 3% high on average, and its root-mean-square error in a change was 9%.", "g_per_cm3": 13.1}}